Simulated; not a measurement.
{"formula": "CuRhO2", "space_group": "P6_3/mmc", "property": "elastic stiffness", "method": {"name": "r²SCAN, from the stresses under strains of about 1% with the atoms relaxed, at 0 K", "program": "dft", "known_error": "In our tests of r²SCAN on semiconductors and insulators without moments, the bulk modulus was typically 6% from the measured one (167 crystals), and the shear modulus 4%, mostly too high (57)."}, "notes": ["The constants are the independent ones, in Voigt's notation, with x along a and y in the plane of a and b.", "The first three moduli are a polycrystal's, as Hill's means of Reuss's and Voigt's bounds, and they give the sound speeds and the Debye temperature. The hydrostatic bulk modulus is a single crystal's, in the limit of zero pressure. The minimum conductivity is Cahill's estimate of what vibrations alone would carry in the same solid fully disordered, at high temperature, and isn't the crystal's.", "An elastically stable crystal can still have unstable vibrations.", "The remaining notes are on the crystal's structure and ground state.", "r²SCAN puts Cu's and Ag's filled d levels too high, so such a compound's gap is typically 0.8 to 1.5 eV too narrow, and can close."], "structure": {"cell": {"a": 3.085, "c": 11.351}, "sites": [["Cu", "2c", "1/3", "2/3", 0.25], ["Rh", "2a", 0, 0, 0], ["O", "4f", "1/3", "2/3", 0.0892]], "relaxed_in": "r²SCAN", "starting_structure": "a calculated one from the Open Quantum Materials Database"}, "values": {"bulk_modulus_GPa": 184, "shear_modulus_GPa": 48.6, "young_modulus_GPa": 134, "poisson_ratio": 0.38, "elastically_stable": true, "elastic_constants_GPa": {"C11": 237, "C12": 110, "C13": 159, "C33": 428, "C44": 26.6}, "density_g_per_cm3": 7.04, "hydrostatic_bulk_modulus_GPa": 173, "bulk_modulus_bounds_GPa": [173, 195], "shear_modulus_bounds_GPa": [42.2, 55.0], "universal_anisotropy_index": 1.7, "bulk_over_shear_modulus": 3.79, "young_moduli_along_x_y_z_GPa": [164, 164, 283], "linear_compressibilities_along_x_y_z_per_TPa": [2.74, 2.74, 0.3], "longitudinal_sound_speed_km_per_s": 5.94, "transverse_sound_speed_km_per_s": 2.63, "mean_sound_speed_km_per_s": 2.96, "debye_temperature_K": 389, "minimum_lattice_thermal_conductivity_W_per_m_K": 1.2}, "ground_state": {"method": "r²SCAN", "program": "dft", "energy_above_hull_meV_per_atom": 0, "magnetic_order": "none"}, "run_times": {"this_property": ["r²SCAN relaxation in a fixed cell for the elastic constants, 3 runs (8 atoms, 300 k-points): from 11 s (1 step) to 20 s (3 steps) on 4 vCPUs (Intel Xeon), summing to 47 s.", "r²SCAN relaxation in a fixed cell for the elastic constants, 2 runs (8 atoms, 300 k-points, 3 steps): 8 to 10 s each on 16 vCPUs (Intel Xeon).", "Together these used 7.9 vCPU-minutes."]}}